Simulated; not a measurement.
{"formula": "Sr2AuN", "space_group": "R3m", "property": "electric field gradients and quadrupole couplings", "method": {"name": "r²SCAN", "program": "dft", "known_error": "These runs use's own PAW data, which differ from the ground state's."}, "notes": ["The gradients are for atoms at rest. Vzz is the tensor's principal value of largest size. A coupling is the size of eQVzz/h, for the isotope's tabulated quadrupole moment Q (Stone, IAEA, INDC(NDS)-0833, 2021). A site's number counts its element's sites in the structure's order.", "Spin–orbit coupling is left out, which can move the gradients at and beside Au. In our tests it moved some heavy elements' by next to nothing, and Bi's in Bi₂Se₃ by over half."], "caution": "The crystal's structure or ground state is in some doubt; see the notes after the results.", "values": {"sites": {"Sr1": {"Vzz_1e21_V_per_m2": 2.26, "asymmetry": 0.0, "isotope": "87Sr", "quadrupole_coupling_size_MHz": 16.7, "highest_NQR_line_MHz": 2.78}, "Sr2": {"Vzz_1e21_V_per_m2": 1.98, "asymmetry": 0.0, "isotope": "87Sr", "quadrupole_coupling_size_MHz": 14.6, "highest_NQR_line_MHz": 2.43}, "Au": {"Vzz_1e21_V_per_m2": 7.0, "asymmetry": 0.0, "Vzz_axis": "along c", "isotope": "197Au", "quadrupole_coupling_size_MHz": 92.6, "highest_NQR_line_MHz": 46.3}, "N": {"Vzz_1e21_V_per_m2": 1.21, "asymmetry": 0.0, "isotope": "14N", "quadrupole_coupling_size_MHz": 0.596, "highest_NQR_line_MHz": 0.447}}}, "structure": {"cell": {"a": 3.865, "c": 22.417}, "sites": [["Sr", "3a", 0, 0, 0], ["Sr", "3a", 0, 0, 0.212], ["Au", "3a", 0, 0, 0.439], ["N", "3a", 0, 0, 0.6055]], "relaxed_in": "r²SCAN", "starting_structure": "a calculated one from the Alexandria database"}, "ground_state": {"method": "r²SCAN", "program": "dft", "energy_above_hull_meV_per_atom": 15, "magnetic_order": "none"}, "notes_on_the_results": {"notes": ["By Löwdin's projections in the DFT code, Au's d orbitals hold 9.79 electrons, and dxy + dx²−y² − (dxz + dyz)/2 − dz² is +0.02, with z along the axis of Vzz. These counts move charge from anions to cations, so they compare only between sites with like neighbours, and to about 0.03 electron. A positive imbalance makes Vzz more positive, but uneven p orbitals, which aren't counted, often outweigh it.", "The gradient at Au is less sure than the known error says. Those of linear gold(I) were 11 to 38% too small, and those of square-planar gold(III) up to 1.9 mm/s off, most of all where the measured one is near zero.", "The remaining notes are on the crystal's structure and ground state.", "Another structure of this formula, a measured one (COD 1510242) in space group Cmcm, lies 12 meV per atom below the crystal.", "At its size, the gap in r²SCAN is typically 20 to 40% too narrow, by our tests, and can be under half the real one."]}, "run_times": {"this_property": ["r²SCAN single point with electric field gradients (4 atoms, 400 k-points): 14 s on 4 vCPUs (Intel Xeon).", "r²SCAN single point (4 atoms, 400 k-points): 8 s on 4 vCPUs (AMD EPYC).", "Together these used 88 vCPU-seconds."]}}